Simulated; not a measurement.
{"property": "cleavage", "host": "Ti5Si3", "host_structure": "Mn5Si3-type", "plane": "(0 0 0 1)", "series": ["The cleavage of Mn5Si3-type Ti5Si3", "The cleavage of Mn5Si3-type crystals on (0 0 0 1)"], "definition": "The work of separation is the energy to part the crystal at a cut, per unit area, and so is the sum of the two new faces' energies. The rigid one moves the two sides apart with no atom relaxed, and the traction is its slope with the opening. The cut is the one with the lowest relaxed work that was found in the plane's own cell, and the lowest work also counts any wider cell that was searched. Griffith's toughness is the stress intensity at which a sharp mode-I crack on this plane releases the lowest work, by anisotropic elasticity in plane strain. It is given as a range over the directions of the crack's front. It leaves out lattice trapping and plastic flow, so a ductile metal's real toughness is far higher. The z axis is the plane's normal, so a slab's upper face is (0 0 0 1).", "method": "r²SCAN in VASP 6.6.1 (a patched build), on 48 atoms that are 15.3 Å thick, in a cell of 7.45 × 7.45 Å at 60°, with about 12.5 Å of vacuum once they're apart. The learned potential PET-MAD ranked 21 cuts of the plane's own cell, and searched the lowest for other forms, in 184 relaxations from shakes and bursts of heat. No wider cell was searched. r²SCAN then relaxed the starts that are listed, and every value and structure here is DFT's. No atom was added or removed, and a reconstruction of a longer period would be missed. Proposed forms in which a layer peels off were left out, since in a metastable crystal they begin another phase. So were clean faces on which the search's heat or hard shakes had put an atom on another element's site, or sunk one metal below another, which takes diffusion. The slab's middle, with 16 of its atoms, was held as in the crystal. The rest was relaxed on 9 k-points, and the energy is on 27 k-points, with Methfessel–Paxton smearing of 0.2 eV and, where its faces differ, a dipole correction. A relaxation had that only if the slab has a gap and its two vacuum levels differ by over 1 eV. The closed cell has the same points in the plane, and its cut was opened by lengthening its third vector, with fewer points along that as it opens, which can move the curve's tail by up to 3% of the work. All values are from plane waves to 600 eV and the PAW datasets Ti_sv_GW and Si. Stresses were corrected for the basis's Pulay stress. Moments, parallel on each face, were tried on any d elements among the atoms that lose bonds. A magnetic state is given if it's over 4 meV lower, so where moments are just setting in, a traction can be too high by a few per cent of the peak. PBEsol, RPBE and r²SCAN+rVV10 repeated the key energies, and the traction at r²SCAN's peak, as single points on its structures, strained to their own lattices, but for r²SCAN+rVV10, which is on r²SCAN's. The other functionals had the starting moments of r²SCAN's magnetic states, and tried no others. Bader's charges are from critic2. Neighbours are listed out to 3.12 Å, or to 1.22 times the nearest one's distance if that is more, and gaps are those on the k-mesh. There is no spin–orbit coupling, zero-point motion or temperature.", "known_errors": "The main method missed its check against published measurements, most of them taken from abstracts or at second hand: Griffith's toughness was off by 64% (1.3 MPa√m) at the median of 12 measured planes of metallic crystals, and too low in 9, as plastic flow adds to the real one, and the order was right in 60% of the pairs whose measurements differ by over 30%. The plane of lowest toughness was one that is seen to cleave most readily in 36 of 47 crystals. In a sample of planes, a finer k-mesh or a thicker slab moved the work by under 1%, but by 3% where a face reconstructs deeply. Single points in a second code, our DFT code, on the same structures gave most works within 2%, and all within about 4%. With dispersion a slab still attracts its images: twice the vacuum raised such functionals' works by up to 0.013 J/m², which is 3% of a layered crystal's. A harder search of the wider cells was then added wherever a wider form competes, except in metallic elements, but such a plane may have a still lower one. The traction is that of the cut of the lowest rigid work, and on the learned potential another cut's peak is over 10% lower in 4% of planes.", "doubts": ["Some of these results are doubtful; see the notes after them."], "rigid_work_of_separation_J_per_m2": {"r2SCAN": 4.28, "PBEsol": 4.81, "RPBE": 3.91, "r2SCAN+rVV10": 4.72}, "relaxed_work_of_separation_J_per_m2": {"r2SCAN": 4.03, "PBEsol": 4.53, "RPBE": 3.65, "r2SCAN+rVV10": 4.48}, "agreement_on_the_lowest_work": "The methods span 0.88 J/m², or 21% of their mean size.", "peak_traction_GPa": {"r2SCAN": 27.0, "PBEsol": 28.6, "RPBE": 24.6, "r2SCAN+rVV10": 28.0}, "agreement_on_the_traction": "The methods span 4 GPa, or 15% of their mean size.", "opening_at_the_peak_r2SCAN_ang": 0.65, "Griffith_toughness_r2SCAN_MPa_sqrt_m": [1.03, 1.04], "stiffness_along_the_normal_r2SCAN_GPa": 285, "cut": {"bonds_broken_in_the_cell": "2 Ti–Ti of 2.56 Å, 6 Ti–Si of 2.63 Å, 6 Ti–Si of 2.76 Å, 3 Si–Si of 3.02 Å, 6 Ti–Ti of 3.11 Å", "outermost_atoms": "2 Ti on the upper face and 3 Ti + 3 Si on the lower", "gap_between_its_atomic_planes_ang": 1.28, "bonds_broken_per_nm2": 47.9, "rigid_work_per_broken_bond_r2SCAN_eV": 0.56}, "perfect_crystal_r2SCAN": {"space_group": "P6_3/mcm (193)", "conventional_cell_to_which_the_indices_refer": {"a_ang": 7.446, "c_ang": 5.111, "gamma": 120.0}, "atoms": [{"element": "Ti", "neighbours_ang": "2 Si at 2.560, 1 Si at 2.661, 2 Si at 2.763, 4 Ti at 3.114", "bader_charge_e": 1.12}, {"element": "Si", "neighbours_ang": "2 Ti at 2.560, 4 Ti at 2.627, 1 Ti at 2.661, 2 Ti at 2.763, 2 Si at 3.020", "bader_charge_e": -1.84}, {"element": "Ti", "neighbours_ang": "2 Ti at 2.555, 6 Si at 2.627, 6 Ti at 3.114", "bader_charge_e": 1.08}]}, "rigid_opening_r2SCAN": {"columns": ["opening_ang", "energy_J_per_m2", "traction_GPa", "largest_moment_muB"], "rows": ["0 | 0.0 | -0.1 | –", "0.15 | 0.105 | 13.3 | –", "0.3 | 0.369 | 21.5 | –", "0.45 | 0.711 | 25.2 | 0.37", "0.6 | 1.104 | 26.9 | 0.42", "0.65 | 1.239 | 27.0 | 0.44", "0.8 | 1.638 | 25.9 | 0.5", "1.05 | 2.232 | 20.6 | 0.77", "1.4 | 2.848 | 15.1 | 0.97", "1.9 | 3.448 | 9.16 | 1.05", "2.6 | 3.898 | 4.22 | 1.09", "3.6 | 4.141 | 1.41 | 1.12", "apart | 4.277 | – | 1.16"]}, "starts_on_the_coarser_mesh_r2SCAN": [{"start": "the rigid cut", "work_J_per_m2": 4.32}, {"start": "the rigid cut", "cut": {"bonds_broken_in_the_cell": "2 Ti–Ti of 2.56 Å, 6 Ti–Si of 2.63 Å, 6 Ti–Si of 2.76 Å, 3 Si–Si of 3.02 Å, 6 Ti–Ti of 3.11 Å", "outermost_atoms": "1 Ti on both faces", "shape": "it shares one atomic plane's atoms between the sides"}, "work_J_per_m2": 4.42}, {"start": "the rigid cut", "cut": {"bonds_broken_in_the_cell": "2 Ti–Si of 2.56 Å, 2 Ti–Ti of 2.56 Å, 6 Ti–Si of 2.63 Å, 1 Ti–Si of 2.66 Å, 6 Ti–Si of 2.76 Å, 3 Si–Si of 3.02 Å, 6 Ti–Ti of 3.11 Å", "outermost_atoms": "1 Si on the upper face and 3 Ti + 2 Si on the lower", "shape": "it shares one atomic plane's atoms between the sides"}, "work_J_per_m2": 4.86}, {"start": "the potential's lowest", "cut": {"bonds_broken_in_the_cell": "2 Ti–Si of 2.56 Å, 2 Ti–Ti of 2.56 Å, 6 Ti–Si of 2.63 Å, 1 Ti–Si of 2.66 Å, 6 Ti–Si of 2.76 Å, 3 Si–Si of 3.02 Å, 6 Ti–Ti of 3.11 Å", "outermost_atoms": "1 Si on the upper face and 3 Ti + 2 Si on the lower", "shape": "it shares one atomic plane's atoms between the sides"}, "work_J_per_m2": 4.54}, {"start": "a trial of moments", "work_J_per_m2": 4.03, "ended": "as the one given"}, {"start": "a shake of the best", "work_J_per_m2": 4.03}], "relaxed_slab_r2SCAN": {"work_function_eV": {"upper_face": 3.06, "lower_face": 4.34}, "moment_muB_per_cell": 8.58, "outermost_atoms_of_the_upper_face": [{"element": "Ti", "depth_ang": 0.0, "moved_outwards_ang": 0.01, "moved_sideways_ang": 0.0, "neighbours_ang": "1 Ti at 2.513, 3 Si at 2.598", "bader_charge_e": 0.88, "moment_muB": 1.12}, {"element": "Si", "depth_ang": 1.21, "moved_outwards_ang": 0.07, "moved_sideways_ang": 0.01, "neighbours_ang": "2 Ti at 2.565, 2 Ti at 2.598, 2 Ti at 2.640, 1 Ti at 2.662, 1 Ti at 2.820, 1 Si at 3.103", "bader_charge_e": -1.94, "moment_muB": -0.06}, {"element": "Ti", "depth_ang": 1.42, "moved_outwards_ang": -0.14, "moved_sideways_ang": 0.01, "neighbours_ang": "2 Si at 2.565, 2 Si at 2.661, 2 Ti at 3.035, 2 Ti at 3.053", "bader_charge_e": 1.02, "moment_muB": 0.61}], "outermost_atoms_of_the_lower_face": [{"element": "Si", "depth_ang": 0.0, "moved_outwards_ang": 0.0, "moved_sideways_ang": 0.03, "neighbours_ang": "2 Ti at 2.541, 2 Ti at 2.561, 1 Ti at 2.703, 1 Ti at 2.780, 1 Si at 3.033", "bader_charge_e": -1.55, "moment_muB": -0.03}, {"element": "Ti", "depth_ang": 0.18, "moved_outwards_ang": -0.17, "moved_sideways_ang": 0.0, "neighbours_ang": "2 Si at 2.541, 1 Si at 2.621, 1 Si at 2.703, 2 Ti at 2.993, 2 Ti at 3.036", "bader_charge_e": 1.08, "moment_muB": 0.32}, {"element": "Ti", "depth_ang": 1.11, "moved_outwards_ang": 0.17, "moved_sideways_ang": 0.0, "neighbours_ang": "3 Si at 2.561, 3 Si at 2.709, 1 Ti at 2.726, 3 Ti at 2.993", "bader_charge_e": 1.21, "moment_muB": 0.09}], "structure": {"cell_ang": [[7.446, 0.0, 0.0], [3.723, 6.448, 0.0], [0.0, 0.0, 26.6]], "atoms_ang": ["Ti -2.791 4.835 6.423", "Ti -2.791 -4.835 6.423", "Ti -1.863 0.000 6.423", "Si -1.443 2.500 6.246", "Si -1.443 -2.500 6.246", "Si -4.560 0.000 6.246", "Ti -3.723 -2.149 7.360", "Ti -3.723 2.149 7.360", "Ti -0.925 1.602 8.826", "Ti -0.925 -1.602 8.826", "Ti -5.596 0.000 8.826", "Si -2.252 3.900 8.811", "Si -2.252 -3.900 8.811", "Si -2.943 0.000 8.811", "Ti -3.723 2.149 10.085", "Ti -3.723 -2.149 10.085", "Ti -2.789 4.831 11.361", "Ti -2.789 -4.831 11.361", "Ti -1.867 0.000 11.361", "Si -1.459 2.527 11.361", "Si -1.459 -2.527 11.361", "Si -4.528 0.000 11.361", "Ti -3.723 -2.149 12.638", "Ti -3.723 2.149 12.638", "Ti -0.934 1.617 13.916", "Ti -0.934 -1.617 13.916", "Ti -5.579 0.000 13.916", "Si -2.264 3.921 13.916", "Si -2.264 -3.921 13.916", "Si -2.918 0.000 13.916", "Ti -3.723 2.149 15.194", "Ti -3.723 -2.149 15.194", "Ti -2.791 4.835 16.479", "Ti -2.791 -4.835 16.479", "Ti -1.863 0.000 16.479", "Si -1.462 2.533 16.444", "Si -1.462 -2.533 16.444", "Si -4.521 0.000 16.444", "Ti -3.723 -2.149 17.797", "Ti -3.723 2.149 17.797", "Ti -0.940 1.629 18.890", "Ti -0.940 -1.629 18.890", "Ti -5.565 0.000 18.890", "Si -2.268 3.928 19.097", "Si -2.268 -3.928 19.097", "Si -2.911 0.000 19.097", "Ti -3.723 2.149 20.309", "Ti -3.723 -2.149 20.309"]}}, "notes_on_the_results": {"doubts": ["From either of two starts, a single point for PBEsol's value kept under half the moments of the state that it repeats, so it may be another magnetic state's.", "From either of two starts, a single point for RPBE's value kept under half the moments of the state that it repeats, so it may be another magnetic state's.", "r²SCAN gave the host's atoms at the faces moments of up to 1.16 μB, though the crystal isn't a magnet. It tends to overstate metals' magnetism."]}, "run_times": ["r²SCAN relaxation of the crystal, in VASP (16 atoms): 1,949 s on 32 vCPUs (Intel Xeon).", "a search of cuts and their faces on the learned potential PET-MAD (48 atoms): 843 s on 16 vCPUs (AMD EPYC).", "r²SCAN relaxation of a slab, in VASP, 5 runs (48 atoms): 2,545 to 6,146 s each on 32 vCPUs (AMD EPYC, Intel Xeon).", "r²SCAN relaxation of a slab, from a shake, in VASP (48 atoms): 6,867 s on 32 vCPUs (AMD EPYC).", "r²SCAN single point of a slab, in VASP, 5 runs (48 atoms): 1,019 to 8,571 s each on 32 vCPUs (AMD EPYC, Intel Xeon).", "r²SCAN single point of the closed cell, in VASP (48 atoms): 1,257 s on 32 vCPUs (AMD EPYC).", "r²SCAN single point of a partly opened cut, in VASP, 11 runs (48 atoms): 800 to 7,407 s each on 32 vCPUs (AMD EPYC, Intel Xeon).", "PBEsol relaxation of the crystal, in VASP (16 atoms): 410 s on 32 vCPUs (AMD EPYC).", "PBEsol single point of the closed cell, in VASP (48 atoms): 1,136 s on 32 vCPUs (AMD EPYC).", "PBEsol single point of a slab, in VASP, 4 runs (48 atoms): 3,119 to 4,458 s each on 32 vCPUs (AMD EPYC, Intel Xeon).", "PBEsol single point of a partly opened cut, in VASP, 2 runs (48 atoms): 1,534 to 3,148 s each on 32 vCPUs (AMD EPYC).", "RPBE relaxation of the crystal, in VASP (16 atoms): 354 s on 32 vCPUs (AMD EPYC).", "RPBE single point of the closed cell, in VASP (48 atoms): 789 s on 32 vCPUs (AMD EPYC).", "RPBE single point of a slab, in VASP, 3 runs (48 atoms): 3,940 to 4,545 s each on 32 vCPUs (AMD EPYC, Intel Xeon).", "RPBE single point of a partly opened cut, in VASP, 2 runs (48 atoms): 2,668 to 4,586 s each on 32 vCPUs (AMD EPYC).", "r²SCAN+rVV10 single point of the closed cell, in VASP (48 atoms): 1,771 s on 32 vCPUs (AMD EPYC).", "r²SCAN+rVV10 single point of a slab, in VASP, 2 runs (48 atoms): 3,259 to 4,858 s each on 32 vCPUs (AMD EPYC).", "r²SCAN+rVV10 single point of a partly opened cut, in VASP (48 atoms): 3,635 s on 32 vCPUs (AMD EPYC).", "r²SCAN phonons and stiffness of the unstrained crystal, in VASP (32 atoms): 13,837 s on 32 vCPUs (Intel Xeon)."]}